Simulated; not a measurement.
{"film": "amorphous In–Ga–Zn oxide (In:Ga:Zn = 4:2:3)", "defect": "one added H", "method": "Plane-wave PAW DFT in VASP 6.6.1, with the potentials In_d, Ga_d_GW, Zn, O and H, at 450 eV, in a periodic amorphous cell of about 72 metal atoms, made self-consistent at the one k-point (¼, ¼, ¼). Each run begins with a rough one in PBEsol, which in a charged cell gives a BRMIX warning, as it starts from neutral atoms. Every run is a single point at a structure that r²SCAN relaxed in our DFT code, in a cell that a learned potential had quenched. A defect's structure is a minimum from a search about one site. It needn't be the lowest there, nor its charge the stable one. The cell has one defect for about 100 O, and a uniform background cancels any charge. Its O are matched to the perfect film's by the least movement, which also names any vacant site, and a distance from the defect is from the nearest of that site and its H. r²SCAN and LAK are meta-GGAs, and HSE06 is a screened hybrid. A shift is a core electron's binding energy, as XPS sees it, less its element's mean in the perfect cell. An initial-state shift has no hole, and is that of the depth of r²SCAN's 1s level, for the metals too. A shift with the hole comes from the cost in total energy of taking an electron from one atom's O 1s, In 3d, Ga 2p or Zn 2p shell and out of the cell, while the valence electrons relax, without spin, and the atoms and the other core electrons are held. That cost less the 1s level's depth is set against its mean over eight O, or two atoms of that metal, drawn at random from the perfect cell, and the difference is added to the initial-state shift. A defect's cell is aligned with the perfect one on the levels of the half of the atoms that lie furthest from the defect. The atoms described are any hydroxyl's O, the nearest metal to any H on metal and, where electrons are trapped, the nearby metal or pair of metals whose spheres gain most s electrons in r²SCAN. Beside an H, those must also match the metals that hold the electrons in our DFT code. If that leaves no O or no metal, the most changed one is added, which is that within 4 Å whose 1s level the defect moves most, up or down. In, Ga and Zn count as bonded to O within 2.65, 2.35 and 2.5 Å, and to H within 2.45, 2.2 and 2.25, and H to O within 1.3.", "film's_making": "The film is modelled by 6 cubic, periodic and stoichiometric cells of 168 atoms, with no surface and no hydrogen of their own. A learned potential cooled each from a melt, at 10 K/ps from 1,900 to 700 K, at no pressure. 2 more of this film's cells were dropped for beginning to crystallise. r²SCAN relaxed the cells to zero pressure, though a cube keeps a shear stress of about 1 GPa, and aged them: it put a vacancy (neutral, and +2) or a proton at each O, or a hydride beside each metal atom, relaxed, undid that and relaxed again, and kept any form that was over 0.04 eV lower with no O–O or metal–metal bond. A wider search can still find lower ones. A sputtered or ALD film isn't made so, and its structure may differ.", "known_errors": "An initial-state shift can have the wrong sign beside a defect: in our first 450 or so defects, r²SCAN's hole added 0.4 to 1.0 eV at a hydroxyl, and took 0.3 to 1.0 eV from a metal with trapped electrons, 0.2 ± 0.1 from a hydride's metal and 0.1 ± 0.2 from an O beside a vacancy. Beside a charged defect that was alone, with no free carriers, the shifts would be roughly 0.2 eV higher for each positive charge and lower for each negative one, which can be 100% of them, and that isn't added. The few drawn atoms leave the zero of the shifts with a hole unsure by about 0.04 eV, or 8% of a shift of 0.5 eV. In five defects' cells, a cutoff of 600 eV or four k-points moved r²SCAN's shifts by at most 0.01 eV, or 2% of their mean size. Between gases, such shifts were within about 5% of those of PySCF with all electrons, though each metal had only two or three gases. No larger cell was tried, and no second code has repeated a film.", "lab_check": "Against hydroxyls' measured O 1s shifts in eight crystalline hydroxides and oxyhydroxides, r²SCAN's were 14% (0.16 eV) off on average, mostly too small, which passes our bar of 25%. LAK's and HSE06's were 12% off. In amorphous InGaZnO₄, ZnGa₂O₄ and ZnAl₂O₄, seven separations of O 1s from a metal's line, less the same in that metal's own oxide, were 92% (0.23 eV) off in r²SCAN, which misses that bar, though the sources themselves scatter by 0.1 to 0.3 eV. The shifts of metal–metal bonds in GaSe and InSe had the right sign and were 33% too small, but are too few for a test. No shift at a vacancy or a hydride was checked.", "series": "XPS shifts: added H atoms in amorphous In–Ga–Zn oxide (In:Ga:Zn = 4:2:3)", "cell": {"name": "cell 3, site 149", "atoms_with_no_defect": "In32 Ga16 Zn24 O96", "side_Å": 13.0, "film's_density_g/cm³": 6.04}, "charge": "−1", "hydrogen_is": "a hydroxyl", "atoms_within_4_Å_of_the_defect_or_described_below,_by_their_numbers_in_this_cell,_xyz_in_Å": "H 168: 0.00 0.00 0.00; O 137: 0.97 0.14 -0.03; O 108: -1.87 -0.15 -0.05; Zn 69: -1.52 0.49 -1.86; In 18: 1.52 -1.45 -1.35; In 19: 0.97 2.33 0.01; In 5: -0.70 -1.90 1.72; O 135: -0.54 -1.17 -2.39; O 75: 0.12 -2.73 -0.20; O 149: -0.44 2.16 -1.65; Zn 60: -2.28 1.46 1.03; O 92: -0.75 2.58 1.31; O 146: -0.37 -0.08 3.00; In 8: -1.65 -2.73 -1.41; O 86: 1.13 -2.31 2.66; In 6: 0.29 1.97 3.16; O 144: 1.98 2.54 2.02; O 113: 3.03 2.31 -0.55; O 129: 2.96 -2.47 -0.02; In 14: -3.63 -1.15 0.73", "about_this_form": ["In r²SCAN this form's highest filled level lies over the conduction edge or within 0.3 eV of it, so in a larger cell the band may take its electrons.", "Its H is bonded as at charge +1, and metals nearby trap the two further electrons. Except in Ga-rich films with no In, such forms nearly always lie over their site's form at +1 in HSE06, even with the Fermi level at the conduction edge."], "atoms": [{"line": "O 1s of atom 137", "is": "a hydroxyl's O", "neighbours_(and_how_many_O_each_metal_has)": "In at 2.14 Å (6 O), In at 2.20 Å (6 O); H at 0.983 Å", "from_the_defect_Å": 0.98, "in_the_perfect_film": "In at 2.09 Å (6 O), In at 2.10 Å (5 O), In at 2.15 Å (6 O)", "moved_from_there_Å": 0.17, "initial-state_shift_in_r²SCAN_eV": 0.72, "of_which_the_change_from_the_perfect_film_eV": 0.82, "shift_with_the_hole_eV": {"r²SCAN": 1.15, "LAK": 1.32, "HSE06": 1.14}}, {"line": "In 3d of atom 5", "is": "a metal with a share of the trapped electrons", "neighbours": "O at 2.10, 2.25 and 2.25 Å; nearest metal Zn at 2.67 Å", "from_the_defect_Å": 2.65, "in_the_perfect_film": "O at 2.10, 2.12, 2.12, 2.13 and 2.20 Å; nearest metal Ga at 3.06 Å", "moved_from_there_Å": 1.15, "s_electrons_gained_in_r²SCAN": 0.2, "initial-state_shift_in_r²SCAN_eV": 0.27, "of_which_the_change_from_the_perfect_film_eV": 0.08, "shift_with_the_hole_eV": {"r²SCAN": -0.49, "LAK": -0.49, "HSE06": -0.56}}], "other_atoms_within_4_Å": {"columns": "the atom (and its neighbours), its distance from the defect in Å, its initial-state shift in r²SCAN, and the change in that from the perfect film, in eV", "rows": ["O 108 (InZn2, was In2Zn2) 1.88 -0.09 -0.68", "Zn 69 (4 O) 2.45 0.04 -0.18", "In 18 (6 O) 2.50 0.44 0.01", "In 19 (6 O) 2.53 -0.14 0.07", "O 135 (In3Zn) 2.71 -0.08 -0.09", "O 75 (In4) 2.74 0.09 -0.15", "O 149 (In3Zn) 2.76 -0.33 -0.10", "Zn 60 (4 O) 2.90 0.00 -0.30", "O 92 (In3Zn) 2.99 0.20 0.00", "O 146 (In3Ga) 3.02 0.09 -0.22", "In 8 (5 O) 3.49 0.13 -0.05", "O 86 (In2GaZn) 3.70 -0.39 -0.17", "In 6 (5 O) 3.74 0.12 -0.01", "O 144 (In3Zn) 3.80 0.13 -0.02", "O 113 (InGaZn) 3.85 -0.16 0.11", "O 129 (In4) 3.86 -0.07 0.04", "In 14 (5 O) 3.88 0.09 -0.31"]}, "initial-state_shifts_in_r²SCAN_of_the_cell's_95_O_other_than_a_hydroxyl's": {"mean_change_from_the_perfect_film_of_the_10_within_4_Å_eV": -0.13, "greatest_eV": {"here": 0.8, "at_the_same_sites_in_the_perfect_film": 1.06}, "number_over_+0.8_eV": {"here": 0, "at_the_same_sites_in_the_perfect_film": 2}}, "rough_addition_to_the_shifts_beside_the_defect_if_it_were_alone,_with_no_background_or_free_carriers,_as_a_point_charge_in_the_film's_calculated_static_permittivity_eV": -0.2, "mean_seconds_for_one_hole_on_16_vCPUs,_with_the_last_two_starting_from_r²SCAN's_orbitals": {"the start in PBEsol": 276, "r²SCAN": 447, "LAK": 707, "HSE06": 3074}, "run_times": ["r²SCAN ground state, with core levels and field gradients, in VASP, 2 runs (168 to 169 atoms): 706 to 1,156 s each on 16 vCPUs (AMD EPYC, Intel Xeon).", "single points with a core hole in r²SCAN, then LAK, then HSE06, in VASP, 2 runs (169 atoms): 3,688 to 5,325 s each on 16 vCPUs (AMD EPYC, Intel Xeon).", "LAK ground state, with core levels and field gradients, in VASP (169 atoms): 731 s on 16 vCPUs (AMD EPYC).", "HSE06 ground state, with core levels and field gradients, in VASP (169 atoms): 3,258 s on 16 vCPUs (AMD EPYC)."]}